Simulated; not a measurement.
{"formula": "LaPdPtAl", "space_group": "P-6m2", "property": "plasma frequency and Fermi velocity", "method": {"name": "r²SCAN", "program": "The DFT code and BoltzTraP2 26.3.1", "known_error": "In our tests on 28 metals, its plasma frequencies missed the measured ones by 13% in the median and were mostly too high, most of all in the magnets Fe and FeSn, at 1.7 and 2.6 times the measured."}, "notes": ["BoltzTraP2 interpolated the bands from 240 irreducible k-points. The sums over the Fermi surface are at 300 K, without spin–orbit coupling. The plasma frequency is Drude's, unscreened. All electrons are taken to have one mean free path λ, which isn't calculated. Correlations that make electrons heavier are left out."], "structure": {"cell": {"a": 4.379, "c": 10.003}, "sites": [["La", "1a", 0, 0, 0], ["La", "1d", "1/3", "2/3", 0.5], ["Pd", "2g", 0, 0, 0.3222], ["Pt", "2h", "1/3", "2/3", 0.1915], ["Al", "2i", "2/3", "1/3", 0.2443]], "relaxed_in": "r²SCAN", "starting_structure": "a calculated one from the Open Quantum Materials Database"}, "values": {"plasma_frequency_eV": 4.42, "rms_fermi_velocity_1e5_m_per_s": 5.64, "resistivity_times_mean_free_path_1e-16_ohm_m2": 15.5, "lowest_plasma_frequency_eV": 3.63, "highest_plasma_frequency_eV": 4.76, "resistivity_times_mean_free_path_along_best_axis_1e-16_ohm_m2": 13.7, "resistivity_times_mean_free_path_along_worst_axis_1e-16_ohm_m2": 21.1}, "ground_state": {"method": "r²SCAN", "program": "dft", "energy_above_hull_meV_per_atom": 30, "magnetic_order": "none"}, "notes_on_the_results": {"notes": ["The plasma frequency is 4.76 eV in the ab plane and 3.63 along c, with a root mean square of 4.42. On their own k-mesh, these sums have 0.49 states per eV and atom at the Fermi level.", "The resistivity times λ is 13.7 × 10⁻¹⁶ Ω m² in the ab plane and 21.1 along c, with a harmonic mean of 15.5."]}, "run_times": {"this_property": ["r²SCAN single point with band energies, 2 runs (8 atoms, 324 k-points): 16 s (bands at 48 k-points) and 23 s (bands at 108 k-points) on 4 vCPUs (AMD EPYC).", "r²SCAN single point with band energies, 3 runs (8 atoms, 324 k-points): from 13 s (bands at 240 k-points) to 22 s (bands at 320 k-points) on 16 vCPUs (AMD EPYC), summing to 50 s.", "BoltzTraP2, band interpolation and Boltzmann transport, 3 runs (8 atoms, 5 bands): from 6 s (108 irreducible k-points) to 7 s (240 irreducible k-points) on 4 vCPUs (Intel Xeon), summing to 20 s.", "Together these used 17 vCPU-minutes."]}}